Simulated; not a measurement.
{"formula": "KEu2I5", "space_group": "P2_1/c", "property": "band gap", "method": {"name": "HSE06, without phonons or spin–orbit coupling, but for the values that name the coupling", "program": "our DFT code", "known_error": "In our tests on three rock-salt chalcogenides of divalent europium, HSE06's gap was 1 to 1.5 eV narrower than the measured one, and we have no test on its other compounds."}, "notes": ["The least direct gap is taken within one spin.", "With divalent europium this gap depends on the code: VASP's is usually about 0.3 eV narrower than our DFT code's.", "That is with the moments along c, and is only an estimate, since a magnet's band edges may be other states in the two methods.", "Coordinates of k are in the reciprocal axes of the conventional cell.", "The remaining notes are on the crystal's structure and ground state.", "r²SCAN can make the volume of a compound of divalent Eu 5% too small.", "r²SCAN puts europium's filled 4f states too high, so the real gap may be much wider than r²SCAN's.", "r²SCAN+rVV10 can choose the wrong magnetic order, or give one to a crystal that really has none."], "caution": "The crystal's structure or ground state is in some doubt; see the notes after the results.", "values": {"band_gap_eV": 3.46, "gap_type": "indirect, but nearly direct", "valence_top_at": "zone-boundary point k = (0.5, 0.5, 0)", "conduction_bottom_at": "Γ", "least_direct_gap_eV": 3.48, "least_direct_gap_at": "Γ", "band_gap_with_spin_orbit_eV": 3.16}, "structure": {"cell": {"a": 9.832, "b": 8.87, "c": 14.114, "beta": 89.97}, "sites": [["K", "4e", 0.0055, 0.0461, 0.1709], ["Eu", "4e", 0.2494, 0.5768, 0.0057], ["Eu", "4e", 0.4972, 0.5267, 0.32], ["I", "4e", 0.0407, 0.1744, 0.4119], ["I", "4e", 0.2652, 0.6901, 0.7817], ["I", "4e", 0.2762, 0.1662, 0.6824], ["I", "4e", 0.2783, 0.5401, 0.5019], ["I", "4e", 0.4578, 0.1634, 0.402]], "relaxed_in": "r²SCAN+rVV10", "starting_structure": "a calculated one from the Materials Project"}, "ground_state": {"method": "r²SCAN+rVV10", "program": "our DFT code", "energy_above_hull_meV_per_atom": 0, "band_gap_eV": 1.38, "band_gap_with_spin_orbit_eV": 1.08, "magnetic_order": "ferromagnetic", "kind_of_order_is_decided_in_this_method": false}, "notes_on_the_results": {"notes": ["Both edges belong to the majority spin.", "The gap with spin–orbit coupling is HSE06's, less the 0.30 eV that the coupling takes from the gap in r²SCAN+rVV10 on this structure.", "The remaining notes are on the crystal's structure and ground state.", "The magnetic order is undecided, since the lowest states are too close to rank with confidence.", "The gap depends on the order: in r²SCAN+rVV10 and on the same k-points, another state, with opposed spins and no net moment, has a gap that is 0.06 eV wider.", "The ground state's band edges weren't searched for again with spin–orbit coupling, so its gap with that may be too wide."]}, "run_times": {"this_property": ["Our DFT code, HSE06 single point with band energies (32 atoms, 4 k-points, bands at 6 k-points, spin-polarised): 4.3 min on 32 vCPUs (Intel Xeon)."]}}